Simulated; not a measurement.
{"formula": "ZnCN2", "space_group": "I-42d", "property": "point defect", "of": {"defect": "S on N's site"}, "method": {"name": "HSE06 supercell at one k-point, with the atoms relaxed from where r²SCAN left them after a search in PBEsol, and corrected for its size, with r²SCAN's changes of energy in a larger supercell of 160 atoms", "program": "VASP 6.6.1, with our DFT code for the band gap and the permittivities, and pydefect 0.10.1 for the correction", "known_error": "Twenty donors' levels were 0.13 eV from measured ones on average, but the eight deeper than 0.1 eV were 0.3 off and the worst 1.2; those tests had no larger supercell and no relaxation in the hybrid."}, "notes": ["Charges from +1 to −1 were calculated, in a supercell of 64 atoms whose images lie 10.3 Å apart. There, at one mean-value k-point, away from Γ, VASP relaxed nine defect structures with PBEsol, and then, with r²SCAN, the best at each charge that the defect held. A relaxation stops, often at its first step in the second functional, once it is predicted to gain under 4 meV more in the first or 8 meV in the second, and that gain is counted. One that runs out of steps may have up to 50 meV left. The size correction (after Kumagai and Oba) uses a static permittivity of 5.7 to 8.7 by axis.", "Only the nearest neighbours are listed, so longer bonds may be left out.", "The remaining notes are on the crystal's structure and ground state.", "The gap in r²SCAN is typically 20 to 30% too narrow, by our tests."], "caution": "Some of these results are doubtful; see the notes after them.", "values": {"host_band_gap_eV": 4.92, "stable_charges": [1, -1], "further_charges_may_be_stable": true, "transition_levels": [{"charges": "+1/-1", "above_valence_band_eV": 2.9, "below_conduction_band_eV": 2.02}]}, "structure": {"cell": {"a": 8.786, "c": 5.411}, "sites": [["Zn", "8d", 0.0464, 0.25, 0.125], ["C", "8d", 0.5685, 0.25, 0.125], ["N", "16e", 0.0723, 0.6912, 0.4202]], "relaxed_in": "r²SCAN", "starting_structure": "a measured one from the Crystallography Open Database"}, "ground_state": {"method": "r²SCAN", "program": "our DFT code", "energy_above_hull_meV_per_atom": 0, "magnetic_order": "none"}, "notes_on_the_results": {"notes": ["VASP then relaxed the perfect cell and three of the defect's structures in HSE06, on the same lattice. The perfect cell's atoms moved by up to 0.01 Å, which gained 0.06 eV, and the defect's structures were given the same moves beforehand. The valence-band top is the perfect cell's highest level, moved by r²SCAN's step from its k-point to the true top. The gap of 4.92 eV is HSE06's by our DFT code on r²SCAN's structure, plus the 0.02 eV by which relaxing widened it at the cell's k-point.", "With r²SCAN, VASP also relaxed the states that are stable or nearly so in a larger supercell, of 160 atoms whose images lie 13.6 Å apart, and corrected them likewise. That changed their energies by 0.00 eV at +1, −0.03 eV at 0 and +0.14 eV at −1. HSE06 wasn't run in that cell, and its energies at those charges are given the same changes.", "As the Fermi level rises through the gap, the defect's charge goes from +1 to −1. (+1/−1) lies 2.90 eV above the valence-band top and 2.02 eV below the conduction-band bottom. It takes more than one electron at once, but there the charge 0 lies 0.04 eV higher, so near that a negative U isn't shown.", "Counting from the valence-band top, the study from r²SCAN's energies, in HSE06's gap of 4.90 eV on r²SCAN's structure, has (+1/−1) at 2.76 eV.", "At a charge of +1, it has 1 C at 1.59 Å and 1 Zn at 2.38 Å, where N had 1 C at 1.22 Å and 1 Zn at 1.98 Å, and lies 0.4 Å off the site. At a charge of −1, it has 3 Zn at 2.22 to 2.40 Å, where N had 1 C at 1.22 Å and 2 Zn at 1.98 to 2.03 Å (of which 1 C is now 2.92 Å away), and lies 0.8 Å off the site, and one C atom has moved 1.7 Å away from the defect's site.", "The defect's own relaxation in HSE06 gained 0.01 eV at +1, 0.02 eV at 0 and 0.02 eV at −1.", "The following capture's numbers are only for information, and aren't settled, since one of its two states isn't counted as stable. At a charge of −1 the defect can capture a hole from the valence-band top, which frees 2.86 eV. The atoms then move, by 12.1 amu^½ Å in mass-weighted distance, and give 1.98 eV to phonons, so the emission peaks at 0.89 eV. Of that relaxation, 0.26 eV is the correction for the cell's size, mostly for the ions' polarisation beyond it. The motion and its forces are only those within the cell. By the forces that set off that motion, the phonons' mean energy is 31 meV, and so the Huang–Rhys factor is 64. That makes the band 0.58 eV wide at half its height in the cold, and 0.80 eV at 300 K. The two states' parabolas cross 0.10 eV up, which is the classical barrier to capture without light. Any error in HSE06's gap passes into these energies. This capture is at the level (0/−1), 2.86 eV above the valence-band top and 2.05 eV below the conduction-band bottom. That isn't among the levels above, since the state at a charge of 0 misses being stable by 0.04 eV where it comes nearest. In that state, with one unpaired electron and 48% of the atoms' spin on one C, it has 1 C at 1.71 Å and 2 Zn at 2.29 to 2.36 Å, where N had 1 C at 1.22 Å and 2 Zn at 1.98 to 2.03 Å, and lies 0.6 Å off the site.", "At a charge of −1 at least one starting structure didn't settle, or rearranged the whole cell, and is left out.", "HSE06 often makes so wide a gap too narrow, by a few tenths of an eV or, in the widest, by over 2 eV, so levels may lie further from one edge or both than is given, and one just inside the true gap may be missed.", "The remaining notes are on the crystal's structure and ground state.", "Learned potentials relaxed some other structures of this formula and put them higher, and DFT didn't calculate them, so one may still be lower."]}, "run_times": {"this_property": ["Our DFT code, r²SCAN single point (16 atoms, 45 k-points): 4 s on 4 vCPUs (AMD EPYC).", "Our DFT code, HSE06 single point with band energies (16 atoms, 45 k-points, bands at 4 k-points): 52 s on 16 vCPUs (AMD EPYC).", "Our DFT code, r²SCAN single point with band energies (16 atoms, 6×6×6 k-mesh, bands at 4 k-points): 13 s on 4 vCPUs (AMD EPYC).", "Our DFT code, r²SCAN DFPT Γ-point phonons, permittivity and Born charges with their ground state (16 atoms, 45 k-points, further k-points of its own for the field's response): 22 s on 16 vCPUs (AMD EPYC).", "pydefect, finite-size charge corrections, 14 runs: 2 to 3 s each on 4 vCPUs, summing to 34 s.", "Its runs, timed or not, include those on the perfect crystal, and the semilocal search for the defect's structures."]}}